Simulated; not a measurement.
{"formula": "Sc3Ni2In", "space_group": "P4/mmm", "property": "relaxed structure and formation energy", "method": {"name": "r²SCAN", "program": "dft", "known_error": "On alloys and other crystals with few anions or none in our tests, it missed measured formation enthalpies by 0.05 eV per atom and volumes by 1.5% on average. Its competing phases and elements may have used any of our builds. Put on one zero, their energies agreed within 0.13 meV per atom in nine of ten, but about one magnetic run in fifty ended in another state."}, "notes": ["A learned potential took the relaxation's first steps, and DFT finished it. No distortion of lower symmetry was looked for, except any that an order of spins or orbitals brings, so the crystal may be unstable against one.", "The hull is built from a list of measured and predicted phases of these elements, in the same method. Most of those were relaxed by a learned potential and then loosely by DFT, which in a few left the potential's cell as it was.", "In our tests the cohesive energies of 22 transition metals missed by 0.4 eV per atom on average, and a compound carries its elements' errors in proportion.", "The states at the Fermi level are averaged over about 0.1 eV.", "A label such as Sc1 counts that element's sites, in the structure's order.", "The formation energy is relative to hcp Sc (ferromagnetic in r²SCAN, unlike the real metal; the moments lower that metal by about 40 meV per Sc atom), ferromagnetic fcc Ni and tetragonal In.", "Our list of phases has no other structure of this formula, so none was compared."], "values": {"formation_energy_eV_per_atom": -0.492, "energy_above_hull_meV_per_atom": 22, "cohesive_energy_eV_per_atom": 4.46, "band_gap_eV": 0.0, "states_at_fermi_level_per_eV_per_atom": 0.61, "unenhanced_sommerfeld_coefficient_mJ_per_K2_per_mol_of_atoms": 1.44, "density_g_per_cm3": 5.69, "volume_Å3_per_atom": 17.84, "magnetic_order": "none", "dimensions_of_bonding": 3, "is_polar": false, "nearest_neighbours_Å": {"Sc–Ni": 2.71, "Sc–In": 3.13}, "neighbours": {"Sc1": "8 Ni at 2.76 Å and 6 Sc (2 at 3.09 and 4 at 3.19 Å)", "Sc2": "4 Ni at 2.71 Å, 5 Sc (1 at 3.09 and 4 at 3.19 Å) and 4 In at 3.13 Å", "Ni": "8 Sc (4 at 2.71 and 4 at 2.76 Å) and 5 Ni (1 at 3.17 and 4 at 3.19 Å)", "In": "8 Sc at 3.13 Å and 4 In at 3.19 Å [cuboctahedron]"}, "shortest_distances_of_other_pairs_Å": {"Ni–In": 3.68}, "lowest_mixture_of_other_formulas": [{"formula": "ScNi", "space_group": "Pm-3m", "share_of_atoms": 0.509, "formation_energy_eV_per_atom": -0.466, "structure_is_from": "the Materials Project"}, {"formula": "Sc5Ni2In4", "space_group": "Pbam", "share_of_atoms": 0.386, "formation_energy_eV_per_atom": -0.594, "structure_is_from": "the Materials Project"}, {"formula": "Sc8NiIn3", "space_group": "P6_3mc", "share_of_atoms": 0.105, "formation_energy_eV_per_atom": -0.453, "structure_is_by_analogy": true}], "energy_above_that_mixture_meV_per_atom": 22}, "structure": {"cell": {"a": 3.189, "c": 10.525}, "sites": [["Sc", "1a", 0, 0, 0], ["Sc", "2g", 0, 0, 0.2935], ["Ni", "2h", 0.5, 0.5, 0.1507], ["In", "1d", 0.5, 0.5, 0.5]], "relaxed_in": "r²SCAN", "before_relaxation": {"source": "a calculated one from the Alexandria database", "space_group": "P4/mmm", "cell": {"a": 3.208, "c": 10.58}, "sites": [["Sc", "1a", 0, 0, 0], ["Sc", "2g", 0, 0, 0.2966], ["Ni", "2h", 0.5, 0.5, 0.1516], ["In", "1d", 0.5, 0.5, 0.5]]}}, "notes_on_the_results": {"notes": ["The relaxed crystal is itself among the listed phases, one from Alexandria.", "No lower state came from starting with parallel or opposed spins."]}, "run_times": {"relaxation_and_ground_state": ["The learned potential PET-OMat, first guess at the structure, which DFT may not use (6 atoms): 7 s on 4 vCPUs (AMD EPYC).", "r²SCAN single point, 11 runs: from 7 s (6 atoms, 288 k-points, light settings) to 33 s (12 atoms, 144 k-points, spin-polarised, light settings) on 4 vCPUs (AMD EPYC), summing to 2.8 min.", "r²SCAN relaxation (6 atoms, 384 k-points, 5 steps): 21 s on 4 vCPUs (AMD EPYC).", "r²SCAN relaxation (6 atoms, 864 k-points, 5 steps): 10 s on 16 vCPUs (AMD EPYC).", "r²SCAN single point with band energies (6 atoms, 432 k-points, bands at 207 k-points): 18 s on 4 vCPUs (AMD EPYC).", "Together these used 17 vCPU-minutes."]}}